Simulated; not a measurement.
{"property": "how strain changes a hop's barrier", "host": "rock-salt TiN", "formula": "TiN", "defect": "vanadium on a site of Ti paired with a vacancy of Ti", "symbol": "V_Ti–v_Ti", "method": "Plane-wave PAW DFT, in a supercell of 128 sites with 4×4×4 k-points, Methfessel–Paxton smearing of 0.2 eV and the defect's own symmetry, at 0 K and without vibrations, dispersion or spin–orbit coupling. The starts are the lowest form and the highest saddle of the lowest path for long-range travel that a search with elastic bands had found in r²SCAN, without strain and with an older build. That path keeps the vacancy within 4.3 Å of the guest. PBEsol relaxed the atoms to 0.005 eV/Å without strain, and to 0.01 at each strain of the series. The saddle, to twice those forces, came from a minimum-mode search on 2×2×2 k-points that tested its curvature and order once but not its ends, and was mostly followed by relaxations across that mode and our own Newton steps along it. r²SCAN and RPBE each moved the atoms again, without strain. Each method has its own lattice and elastic constants, and its cutoff's middle is 510 eV in PBEsol, 570 eV in r²SCAN and 510 eV in RPBE. Each relaxed cell was searched for lower electronic states of that symmetry. A strained one starts from the unstrained structure and magnetic order, so another form may come lower under strain. Dipoles come from the stress less the perfect supercell's, averaged over the defect's own symmetry.", "known_error": "This kind missed its check against measurements. The main methods missed five measured migration volumes, all small and four of them in metals, by 93% of their mean size on average, and one in its sign. PBEsol came within 15% on average of ten activation volumes of diffusion in Cu, Ag, Au and Al, but those are mostly the vacancy's formation. Five interstitials' anisotropies at rest in bcc metals came within 4% on average, though four were measured only as one range. No compound or saddle's anisotropy was checked. The k-mesh suits the barrier and the migration volume, in which its error mostly cancels, but is coarse for each state's own relaxation volume and dipole. ", "definitions": "Strain and stress are positive in tension. The conventional cell's a lies along x and its b in the plane of x and y, and tensors are listed as xx, yy, zz, yz, xz and xy. The elastic dipole is minus the formation energy's slope in the strain, with the atoms' chemical potentials fixed. The relaxation volume is that energy's slope in the pressure, where 1 Å³ is 6.24 meV/GPa. It's the crystal's change of volume at a fixed number of sites. An atom's listed neighbours are only its nearest, and may leave out bonds that are over about a tenth longer. So these volumes and the series leave out the new site that a vacancy's atom may take elsewhere, which its formation volume and enthalpy would include. The barrier is the saddle's energy over the lowest form's, which needn't lie beside it, and leaves out the defect's formation. The migration dipole is the saddle's less the mean over the lowest form's orientations, and a positive migration volume means that pressure raises the barrier. Under biaxial strain the crystal is a film on the named plane with a free face, and under uniaxial stress a bar along the named direction with free sides, both by linear elasticity. Slopes are for the printed orientation under each equivalent plane or direction. The series takes at each sign the one that lowers the energy most, as if the defect could turn, and does so for the form and the saddle separately, so it gives the easiest copy of this hop, which needn't be enough for long-range travel. The barrier's slopes hold only while a strain splits the lowest form's orientations by less than kT.", "notes": ["Another form lay within 0.15 eV of the lowest, and could fall below it under strain.", "The series changes the barrier by more than the margin at which the search met another saddle on this path and another path's top. No such rival was strained, so at the larger strains this needn't be the barrier to travel."], "host_crystal": {"space_group": "Fm-3m", "a_b_c_Å": {"PBEsol": [4.204, 4.204, 4.204], "r²SCAN": [4.232, 4.232, 4.232], "RPBE": [4.274, 4.274, 4.274]}, "volume_per_atom_Å3": {"PBEsol": 9.29, "r²SCAN": 9.47, "RPBE": 9.76}, "bulk_modulus_GPa": {"PBEsol": 301, "r²SCAN": 296, "RPBE": 262}, "elastic_constants_in_PBEsol_GPa": {"C11": 644, "C12": 129, "C44": 173}}, "lowest_form": {"structure_in_PBEsol": {"point_group_within_0.04_Å": "4mm", "in_words": "One V has 6 N at 2.06 to 2.10 Å, and lies on a site of Ti, which in the perfect crystal has 6 neighbours at a mean 2.10 Å. A site of Ti, which in the perfect crystal has 6 neighbours at a mean 2.10 Å, is empty, with 6 N at 2.15 to 2.17 Å from its middle.", "nearest_atoms_Å": ["V 0.00 0.00 -2.13", "N 0.00 0.00 -4.19", "N 2.09 0.00 -2.06", "N 0.00 -2.09 -2.06", "N 0.00 0.00 -0.03", "N 0.00 2.09 -2.06", "N -2.09 0.00 -2.06", "N -2.15 0.00 2.13", "N 0.00 2.15 2.13", "N 0.00 -2.15 2.13", "N 0.00 0.00 4.29", "N 2.15 0.00 2.13"]}, "change_in_the_cell's_moment_μB": {"PBEsol": 0.0, "r²SCAN": 1.4, "RPBE": 0.8}, "guest's_moment_μB": {"PBEsol": 0.0, "r²SCAN": 1.5, "RPBE": 0.9}, "Bader_charges_and_volumes_in_PBEsol": "V +1.52 e and 8.0 Å³; the perfect host's N -1.73 e and 10.8 Å³; the perfect host's Ti +1.73 e and 7.8 Å³", "elastic_dipole_eV": {"PBEsol": [-8.9, -8.9, -9.0, 0.0, 0.0, 0.0], "r²SCAN": [-7.0, -7.0, -8.0, 0.0, 0.0, 0.0], "RPBE": [-7.4, -7.4, -7.9, 0.0, 0.0, 0.0]}, "relaxation_volume_Å3": {"PBEsol": -4.8, "r²SCAN": -4.0, "RPBE": -4.6}}, "saddle": {"structure_in_PBEsol": {"point_group_within_0.04_Å": "m", "in_words": "One V has 3 N at 1.99 Å and 2 N at 2.18 Å, and lies 0.27 Å from a site of Ti, which in the perfect crystal has 6 neighbours at a mean 2.10 Å. One Ti lies between the sites, with 2 N at 1.84 to 1.86 Å and 2 N at 2.07 Å. A site of Ti, which in the perfect crystal has 6 neighbours at a mean 2.10 Å, is empty, with 4 N at 2.04 to 2.15 Å and 2 N at 2.30 to 2.34 Å from its middle. A second has the same distances. The host's other largest moves are N by 0.32 Å.", "nearest_atoms_Å": ["V -0.90 -1.57 0.90", "Ti 0.28 0.21 -0.28", "N -0.97 0.72 0.97", "N 1.55 0.70 -1.55", "N -0.75 -3.55 0.75", "N -0.76 -1.43 2.88", "N -2.88 -1.43 0.76", "N 1.26 -1.35 0.66", "N -0.66 -1.35 -1.26", "N 1.34 2.77 0.73", "N -0.73 2.77 -1.34", "N 1.35 0.68 2.90", "N 3.51 0.68 0.73", "N -2.90 0.68 -1.35", "N -0.73 0.68 -3.51"]}, "change_in_the_cell's_moment_μB": {"PBEsol": 0.0, "r²SCAN": 0.7, "RPBE": 0.0}, "guest's_moment_μB": {"PBEsol": 0.0, "r²SCAN": 1.0, "RPBE": 0.0}, "Bader_charges_and_volumes_in_PBEsol": "V +1.43 e and 8.1 Å³; Ti +1.74 e and 8.6 Å³", "elastic_dipole_eV": {"PBEsol": [7.0, -4.6, 7.0, 1.0, -10.1, -1.0], "r²SCAN": [7.4, -2.6, 7.4, 1.0, -10.1, -1.0], "RPBE": [6.6, -0.8, 6.6, 1.1, -9.0, -1.1]}, "relaxation_volume_Å3": {"PBEsol": 1.7, "r²SCAN": 2.2, "RPBE": 2.5}}, "hop": {"largest_moves_between_its_ends": "Ti by (2.0, 0.0, 2.0) Å", "barrier_eV": {"PBEsol": 3.68, "r²SCAN": 3.69, "RPBE": 3.22}, "migration_dipole_eV": {"PBEsol": [15.9, 4.3, 15.9, 1.0, -10.1, -1.0], "r²SCAN": [14.8, 4.8, 14.8, 1.0, -10.1, -1.0], "RPBE": [14.2, 6.8, 14.2, 1.1, -9.0, -1.1]}, "migration_volume_Å3": {"PBEsol": 6.4, "r²SCAN": 6.2, "RPBE": 7.2}, "slopes_of_the_barrier": {"meV_per_%_of_biaxial_strain": {"(0 0 1), (1 0 0)": {"PBEsol": -139, "r²SCAN": -131, "RPBE": -145}, "(0 1 0)": {"PBEsol": -301, "r²SCAN": -275, "RPBE": -254}}, "meV_per_%_of_strain_under_uniaxial_stress": {"[1 0 0], [0 0 1]": {"PBEsol": -125, "r²SCAN": -113, "RPBE": -103}, "[0 1 0]": {"PBEsol": 10, "r²SCAN": 6, "RPBE": -15}}}, "classical_rates_with_an_assumed_prefactor_of_1e13_per_s": {"at_400_°C": {"log10_of_hops_per_s": {"PBEsol": -14.6, "r²SCAN": -14.6, "RPBE": -11.1}, "factor_at_1_GPa_of_pressure": {"PBEsol": 0.5, "r²SCAN": 0.51, "RPBE": 0.46}, "range_of_the_methods_in_decades": 3.5}}}, "agreement_of_the_methods": "Each of the defect's volumes and slopes has 3 methods. Of the 7 that aren't close to zero, they differ on the sign of 1 (the uniaxial slope for the barrier on [0 1 0]), and their range is a median 17% of the largest size.", "series_in_PBEsol": {"hydrostatic_pressure": {"volume_change_%": [-1.5, 0.0, 1.5], "pressure_GPa": [4.67, 0.0, -4.36], "lowest_form": {"mean_distance_from_V_to_its_6_nearest_N_Å": [2.078, 2.088, 2.098], "mean_distance_from_an_empty_site_of_Ti_to_its_neighbours_Å": [2.138, 2.155, 2.172]}, "saddle": {"mean_distance_from_V_to_its_5_nearest_N_Å": [2.058, 2.067, 2.075], "mean_distance_from_an_empty_site_of_Ti_to_its_neighbours_less_any_that_has_left_its_site_Å": [2.164, 2.18, 2.195]}, "barrier_eV": [3.863, 3.684, 3.502]}, "biaxial_strain_on_(0 0 1)_unless_another_is_named": {"strain_%": [-2.0, -1.0, 0.0, 1.0, 2.0], "stress_GPa": [-16.43, -7.69, 0.0, 6.76, 12.67], "volume_change_per_unit_strain": 1.6, "lowest_form": {"plane": ["(0 1 0)", "(0 1 0)", null, "(0 0 1)", "(0 0 1)"], "mean_distance_from_V_to_its_6_nearest_N_Å": [2.069, 2.078, 2.088, 2.101, 2.114], "mean_distance_from_an_empty_site_of_Ti_to_its_neighbours_Å": [2.119, 2.137, 2.155, 2.173, 2.191]}, "saddle": {"plane": ["(0 0 1)", "(0 0 1)", null, "(0 1 0)", "(0 1 0)"], "mean_distance_from_V_to_its_5_nearest_N_Å": [2.057, 2.062, 2.067, 2.085, 2.104], "mean_distance_from_an_empty_site_of_Ti_to_its_neighbours_less_any_that_has_left_its_site_Å": [2.146, 2.163, 2.18, 2.195, 2.211]}, "barrier_eV": [3.848, 3.796, 3.684, 3.383, 3.08]}, "uniaxial_stress_along_[1 0 0]_unless_another_is_named": {"strain_%": [-1.0, 0.0, 1.0], "stress_GPa": [-6.35, 0.0, 5.67], "volume_change_per_unit_strain": 0.67, "lowest_form": {"direction": ["[0 0 1]", null, "[1 0 0]"], "mean_distance_from_V_to_its_6_nearest_N_Å": [2.085, 2.088, 2.093], "mean_distance_from_an_empty_site_of_Ti_to_its_neighbours_Å": [2.148, 2.155, 2.163]}, "saddle": {"direction": ["[0 1 0]", null, "[1 0 0]"], "mean_distance_from_V_to_its_5_nearest_N_Å": [2.07, 2.067, 2.075], "mean_distance_from_an_empty_site_of_Ti_to_its_neighbours_less_any_that_has_left_its_site_Å": [2.172, 2.18, 2.186]}, "barrier_eV": [3.655, 3.684, 3.552]}}, "run_times": ["PBEsol relaxation and search for lower states of the perfect supercell, in the DFT code (128 atoms): 54 s on 32 vCPUs (AMD EPYC).", "PBEsol relaxation and search for lower states, in the DFT code (127 atoms): 419 s on 32 vCPUs (Intel Xeon).", "PBEsol relaxations and searches for lower states under strain of the perfect supercell, in the DFT code, 6 runs (128 atoms): 111 to 701 s each on 32 vCPUs (AMD EPYC).", "PBEsol relaxations and searches for lower states under strain, in the DFT code, 3 runs (127 atoms): 823 to 4,133 s each on 32 vCPUs (AMD EPYC, Intel Xeon).", "PBEsol saddle search, in the DFT code (127 atoms): 1,465 s on 32 vCPUs (AMD EPYC 9755).", "PBEsol saddle search and search for lower states, in the DFT code (127 atoms): 1,824 s on 32 vCPUs (Intel Xeon).", "PBEsol saddle searches and searches for lower states under strain, in the DFT code, 3 runs (127 atoms): 1,467 to 2,833 s each on 32 vCPUs (AMD EPYC, Intel Xeon).", "PBEsol saddle searches and searches for lower states under strain, in the DFT code, in which at least one calculation stopped for want of memory, 2 runs (127 atoms): 686 to 2,141 s each on 32 vCPUs (AMD EPYC, Intel Xeon).", "r²SCAN relaxation and search for lower states of the perfect supercell, in the DFT code (128 atoms): 100 s on 32 vCPUs (AMD EPYC).", "r²SCAN relaxation and search for lower states, in the DFT code (127 atoms): 778 s on 32 vCPUs (Intel Xeon).", "r²SCAN saddle search and search for lower states, in the DFT code (127 atoms): 1,103 s on 32 vCPUs (Intel Xeon).", "RPBE relaxation and search for lower states of the perfect supercell, in the DFT code (128 atoms): 62 s on 32 vCPUs (AMD EPYC).", "RPBE relaxation and search for lower states, in the DFT code (127 atoms): 379 s on 32 vCPUs (Intel Xeon).", "RPBE saddle search and search for lower states, in the DFT code (127 atoms): 850 s on 32 vCPUs (Intel Xeon)."]}